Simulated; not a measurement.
{"property": "XPS core-level shifts at a defect", "host": "monoclinic ZrO₂", "formula": "ZrO2", "space_group": "P2_1/c", "defect": "Se on a site of O", "symbol": "Se_O(+2)", "charge": 2, "series": ["Core-level shifts of Se in monoclinic ZrO₂", "Core-level shifts of the host's atoms around a guest on a site of O in monoclinic ZrO₂"], "method": "Every value is calculated by DFT, and not measured, in the plane-wave PAW program VASP 6.6.1. The cell has 144 sites, on a lattice from r²SCAN in our DFT code, with one mean-value k-point, a cutoff of 410 eV and the PAW files O, Se_GW and Zr_sv. The start is the lowest state of this charge in an earlier search of many sites, shapes and spins, in r²SCAN and HSE06. Its relaxation is in the meta-GGA r²SCAN, as a closed shell. That state's bonds, charges and core levels are used to choose at most three atoms, within 5.5 Å of the defect. On that structure, r²SCAN, the screened hybrid HSE06 and the GGA PBEsol give each one's binding energy as the difference of two total energies (ΔSCF), without and with a whole core hole. Its electron leaves the cell, the valence electrons relax, and the atoms and the other core electrons are held. The hole has no spin, and there is no spin–orbit coupling. Such an energy holds a constant of the PAW file, so only its shift is given, from a reference in the same supercell. Our own code aligns each cell with the perfect one by its far atoms' core levels, and takes out the potential of a charged defect's images, as Kumagai and Oba's point charges (Phys. Rev. B 89, 195205) in the crystal's calculated static permittivity. Bader charges are from critic2, with the smooth valence density summed in the whole density's basins, so they can differ from all-electron ones. The warm-ups start from neutral atoms' density, which in a charged cell draws a harmless warning from VASP's mixer (BRMIX).", "definitions": "A positive shift is to a higher binding energy. It's that between two peaks of one sample, with one Fermi level, in the limit of few defects. A defect that moves the Fermi level also moves all the peaks together, which isn't counted. A charged defect's own potential is counted, with no screening by free carriers or by a nearby defect of the other sign. The initial-state part is from the Kohn–Sham core level in the ground state, and the screening part is the rest, which is negative where the electrons screen the hole better than at the reference. The final state is the one that an SCF with a closed shell reached, and there are no satellites, widths or intensities. Few atoms lie beside a dilute defect, so a shift doesn't show that its peak could be seen. A small v is a vacancy.", "lab_check": "This method missed its lab check, whose mark was a mean miss of 25%. On 36 shifts of a host's atom with one or two known bonds changed, r²SCAN's mean miss was 0.63 eV, or 56% of the measured shifts' mean size (59% in HSE06 and 52% in PBEsol). Of the 34 that were measured at 0.3 eV or more, it gave 33 the right sign and 1 almost no shift, but it gave the smaller shift of Si–H in silicon the wrong sign. All are lines of O, C, Si, Ge or As, so no metal's line was checked, and none was measured at a lone defect in a bulk crystal. They are of the same bond at a surface, at an interface or in a film, where its strain, screening and charge differ. Our shift was too large in 13 of the 14 where our defect was charged (mostly O–H), and too small in 15 of the 22 where it was neutral. On 6 shifts between two forms of a guest, mostly in heavily doped or implanted samples, r²SCAN's mean miss was 2.55 eV (89%), with every sign right. Most of that miss is from two shifts in SiO₂ between forms of opposite charge, which it made about 2.5 times too large.", "known_error": "In our tests in r²SCAN, a cell about twice as large moved 35 shifts at 16 charged defects by a mean 0.02 eV (1.5% of their mean size) and at most 0.08, and 12 shifts at 6 neutral ones by a mean 0.04 eV (6%) and at most 0.15, at a deep defect in silicon. A cutoff of 600 eV with harder PAW files for the light elements moved 20 shifts by a mean 0.01 eV (0.7%). Like atoms' core levels in the perfect cells differ by up to 0.04 eV, and mostly by under 0.01, so a shift of under 0.1 eV means little. Searching 47 defects again, with three times the random moves, found a state that was over 0.1 eV lower at 5 of their 154 stable charges (3%), all in oxides.", "lines": [{"line": "Se 3d", "atom": "Se1", "which": "the defect's own Se", "neighbours_in_r²SCAN": "2 O at 1.92 to 2.28 Å and 6 Zr at 2.52 to 3.52 Å", "Bader_charge_in_r²SCAN_e": -0.07, "against": "the line of Se_O(0) in the same crystal", "shift_eV": {"r²SCAN": 2.5, "HSE06": 2.65, "PBEsol": 2.34}, "agreement_between_methods": "The three methods agree on the sign. They span 0.31 eV, or 12% of their mean size.", "parts_in_r²SCAN_eV": {"initial_state": 2.5, "screening": 0.0}, "alignment_and_images_included_in_r²SCAN_eV": 0.33, "reference_sites_in_r²SCAN": [{"neighbours": "5 Zr at 2.48 to 3.19 Å and 9 O at 2.70 to 3.15 Å", "Bader_charge_e": -1.0}]}, {"line": "Zr 3d", "atom": "Zr5", "which": "the Zr whose bonds the defect changes most, or one of several such, which is on or near a site of its own, 2.3 Å from the nearest part of the defect", "neighbours_in_r²SCAN": "6 O at 2.02 to 2.18 Å and 1 Se at 2.96 Å", "Bader_charge_in_r²SCAN_e": 2.62, "against": "the line of Zr in the perfect crystal", "shift_eV": {"r²SCAN": 0.51, "HSE06": 0.55, "PBEsol": 0.48}, "agreement_between_methods": "The three methods agree on the sign. They span 0.07 eV, or 14% of their mean size.", "parts_in_r²SCAN_eV": {"initial_state": 0.58, "screening": -0.07}, "alignment_and_images_included_in_r²SCAN_eV": 0.4, "reference_sites_in_r²SCAN": [{"neighbours": "7 O at 2.05 to 2.27 Å", "Bader_charge_e": 2.66}]}, {"line": "O 1s", "atom": "O2", "which": "the O whose bonds the defect changes most, or one of several such, which is on or near a site of its own, 1.9 Å from the nearest part of the defect", "neighbours_in_r²SCAN": "1 Se at 1.92 Å and 3 Zr at 2.21 to 2.24 Å", "Bader_charge_in_r²SCAN_e": -1.19, "against": "the line of O on the same kind of site in the perfect crystal", "shift_eV": {"r²SCAN": 1.38, "HSE06": 1.44, "PBEsol": 1.33}, "shift_from_the_mean_line_of_all_its_sites_eV": {"r²SCAN": 1.15, "HSE06": 1.19, "PBEsol": 1.11}, "agreement_between_methods": "The three methods agree on the sign. They span 0.11 eV, or 8% of their mean size.", "parts_in_r²SCAN_eV": {"initial_state": 1.77, "screening": -0.39}, "alignment_and_images_included_in_r²SCAN_eV": 0.4, "reference_sites_in_r²SCAN": [{"share": 0.5, "neighbours": "4 Zr at 2.15 to 2.27 Å", "Bader_charge_e": -1.36, "shift_from_the_mean_eV": 0.22}, {"is_this_atom's": true, "share": 0.5, "neighbours": "3 Zr at 2.05 to 2.16 Å", "Bader_charge_e": -1.3, "shift_from_the_mean_eV": -0.22}]}], "structure_in_r²SCAN": {"shape": "One Se lies between the sites, with 2 O at 1.92 to 2.28 Å and 4 Zr at 2.52 to 2.96 Å. A 3-fold site of O is empty, 1.44 Å from the Se. The empty site of O is of kind 2 of 2, which has 3 Zr at 2.05 to 2.16 Å in the perfect crystal.", "largest_force_eV_per_Å": 0.03, "triplet_above_the_closed_shell_at_this_structure_and_k_point_eV": 2.47, "nearest_and_most_shifted_atoms": {"columns": "atom, x, y and z (Å from the defect's middle), Bader charge (e), and initial-state shift (eV; O 1s, Se 3d and Zr 3d) from its own site in the perfect crystal, or for one of the defect's own atoms from its reference", "rows": ["Se1 0.297 -0.619 -0.219 -0.07 +2.50", "O2 0.195 -1.907 1.205 -1.19 +1.77", "Zr3 1.593 1.781 0.521 +2.56 +0.36", "O4 0.208 -0.055 -2.422 -1.25 +0.83", "Zr5 -1.164 1.408 -1.798 +2.62 +0.58", "Zr6 -1.844 -0.998 1.053 +2.52 +0.26", "O7 -2.566 0.204 -0.643 -1.37 +0.68", "O8 0.611 2.351 -1.281 -1.31 +0.54", "O9 -0.729 -0.125 2.675 -1.32 +0.48", "O10 2.729 0.210 -0.775 -1.34 +0.09", "Zr11 1.936 -1.343 -2.163 +2.62 +0.35", "O12 0.207 3.078 1.265 -1.30 +0.42", "O13 0.775 -3.016 -1.514 -1.29 +0.14", "O14 2.132 0.241 1.904 -1.35 +0.42", "O15 -2.132 2.837 -0.493 -1.36 +0.46", "O16 -2.240 -2.426 -0.444 -1.35 +0.39", "Zr17 1.479 -3.583 0.456 +2.67 +0.52", "O18 -2.649 -2.481 2.218 -1.34 +0.67", "O19 -1.750 2.791 -3.141 -1.33 +0.64"]}, "references": {"Se_O(0)": "One Se lies 0.85 Å from a 3-fold site of O, with 4 Zr at 2.48 to 2.94 Å and 8 O at 2.70 to 3.04 Å. The site of O that holds Se is of kind 2 of 2, which has 3 Zr at 2.05 to 2.16 Å in the perfect crystal."}, "primitive_cell_Å": ["5.1534 0.0000 -0.0098", "0.0000 5.2249 0.0000", "-0.8617 0.0000 5.2606"], "supercell_matrix": [[-1, -2, -1], [1, -2, 1], [-2, 1, 1]], "nearest_image_Å": 12.5}, "run_times": ["r²SCAN relaxation in VASP, with core levels and a triplet's single point, 2 runs (144 atoms): 911 to 2,172 s each on 16 vCPUs (AMD EPYC).", "r²SCAN relaxation of the perfect cell in VASP, with core levels and Bader charges (144 atoms): 405 s on 16 vCPUs (AMD EPYC).", "r²SCAN single point in VASP, and its Bader charges in critic2, 3 runs (144 atoms): 170 to 312 s each on 16 vCPUs (AMD EPYC).", "r²SCAN single points without a core hole and with each, in VASP, from a semilocal warm-up, 4 runs (144 atoms): 322 to 1,085 s each on 16 vCPUs (AMD EPYC).", "HSE06 single point without a core hole, in VASP, from a semilocal warm-up, 3 runs (144 atoms): 1,042 to 1,351 s each on 16 vCPUs (AMD EPYC).", "HSE06 single point with a core hole, in VASP, from a semilocal warm-up, 7 runs (144 atoms): 987 to 1,271 s each on 16 vCPUs (AMD EPYC, Intel Xeon).", "PBEsol single points without a core hole and with each, in VASP, from a semilocal warm-up, 4 runs (144 atoms): 218 to 523 s each on 16 vCPUs (AMD EPYC).", "PBEsol single point without a core hole, in VASP, from a semilocal warm-up (144 atoms): 140 s on 16 vCPUs (AMD EPYC)."]}